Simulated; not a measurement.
{"formula": "Co2NiPd", "space_group": "P4/nmm", "property": "magnetic moments under pressure", "method": {"name": "r²SCAN, from cells of slightly less and more volume with the shape and atoms relaxed, at 0 K", "program": "dft", "known_error": "In our tests of r²SCAN on three strongly magnetic metals, the net moment's fall with pressure was within 12% of the measured one in two of them, but three times too small in YFe₂, and in 29 crystals whose d ln m/d ln V was 1 or more, another meta-GGA found no magnetic order in half, and typically differed by a factor of two in the rest."}, "notes": ["The remaining notes are on the crystal's structure and ground state.", "r²SCAN puts the magnetic metals Cr, Fe and Co too low in energy beside many of their compounds, so one that has been made can seem unstable, most of all where that element is among its competing phases.", "r²SCAN can give a metal moments that are too large, or that the real one lacks, and can choose the wrong order."], "structure": {"origin_choice": 2, "cell": {"a": 2.572, "c": 14.329}, "sites": [["Co", "2c", 0.25, 0.25, 0.0565], ["Co", "2c", 0.25, 0.25, 0.2922], ["Ni", "2c", 0.25, 0.25, 0.826], ["Pd", "2c", 0.25, 0.25, 0.5759]], "relaxed_in": "r²SCAN", "starting_structure": "a calculated one from the Alexandria database"}, "values": {"log_moment_slope_with_log_volume": 0.47, "hydrostatic_bulk_modulus_GPa": 199}, "ground_state": {"method": "r²SCAN", "program": "dft", "energy_above_hull_meV_per_atom": 64, "magnetic_order": "ferromagnetic"}, "notes_on_the_results": {"notes": ["With 2% less and more volume (steps of 0.02 in ln V), and the shape and atoms relaxed, in the same magnetic order, the pressure changes by +4.18 and −3.79 GPa, which is a bulk modulus of 199 GPa. Each 1% of volume changes a by 0.29% and c by 0.42%.", "The integral of the spin density's size, which is 1.41 μB per atom, changes by −1.00% when squeezed and by +0.87% when stretched, so d ln m/d ln V is 0.47. The net moment changes by −0.047 and +0.038 μB per formula unit."]}, "run_times": {"this_property": ["r²SCAN relaxation in a fixed cell, 7 runs (8 atoms, 900 k-points, spin-polarised): from 15 s (1 step) to 40 s (4 steps) on 16 vCPUs, summing to 2.9 min."]}}